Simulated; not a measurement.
{"formula": "InUI6", "space_group": "R-3", "property": "band gap", "method": {"name": "HSE06, without phonons or spin–orbit coupling", "program": "dft", "known_error": "We have no test on such magnets, and in our tests on four magnetic dioxides of actinides HSE06 missed the measured gap by 0.3 eV on average."}, "notes": ["Whether the gap is direct is judged in the zone of the magnetic cell, which is twice as large as the crystal's primitive cell and folds its bands.", "Spin–orbit coupling, which is left out, splits a partly filled f shell, and may change this gap markedly.", "The remaining notes are on the crystal's structure and ground state.", "The ground state's moments on uranium are the spins alone, without the orbital moments that spin–orbit coupling brings. The real moments on uranium, and their order, may be quite different, or they may vanish.", "r²SCAN+U can choose the wrong magnetic order, or give one to a crystal that really has none."], "caution": "The crystal's structure or ground state is in some doubt; see the notes after the results.", "structure": {"cell": {"a": 7.508, "c": 20.749}, "sites": [["In", "3a", 0, 0, 0], ["U", "3b", 0, 0, 0.5], ["I", "18f", -0.0102, 0.3188, 0.0812]], "relaxed_in": "r²SCAN+U (U = 1 eV on uranium)", "starting_structure": "a calculated one from the Alexandria database"}, "values": {"band_gap_eV": 1.09, "gap_type": "direct", "least_direct_gap_eV": 1.09, "band_gap_with_spin_orbit_eV": null, "sizes_of_the_largest_moments_within_atomic_spheres_μB": {"U": 2.82}}, "ground_state": {"method": "r²SCAN+U", "program": "dft", "energy_above_hull_meV_per_atom": 77, "band_gap_eV": 0.66, "band_gap_with_spin_orbit_eV": 0.49, "magnetic_order": "antiferromagnetic", "kind_of_order_is_decided_in_this_method": false}, "notes_on_the_results": {"notes": ["HSE06 with spin–orbit coupling isn't set up here for magnets. The change that the coupling makes in r²SCAN+U would leave a gap of 0.93 eV, but what it does to this partly filled shell there needn't hold in HSE06.", "The remaining notes are on the crystal's structure and ground state.", "The magnetic order is undecided, since the lowest states are too close to rank with confidence."]}, "run_times": {"this_property": ["HSE06 single point with band energies, 2 runs (16 atoms, 12 k-points, bands at 7 k-points, spin-polarised): 11 to 12 min each on 32 vCPUs.", "PBEsol+U single point, 2 runs (16 atoms, 4 k-points, spin-polarised): 11 s to 2.4 min each on 4 vCPUs (AMD EPYC).", "PBEsol+U search for the lowest filling of the orbitals (16 atoms, 4 k-points, spin-polarised, light settings): 2.1 min on 4 vCPUs (AMD EPYC).", "Together these used 12 vCPU-hours."]}}